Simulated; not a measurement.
{"what": "the In 3d, Al 2p and O 1s XPS lines at a defect", "defect": "a vacancy of O", "place": "0.4 Å into the amorphous Al₂O₃ from interface 2, amorphous InGaZnO₄ over amorphous Al₂O₃", "stack": "amorphous Al₂O₃ on amorphous InGaZnO₄", "series": ["XPS lines: the O vacancy in a stack of amorphous Al₂O₃ on amorphous InGaZnO₄, by its depth at interface 2, amorphous InGaZnO₄ over amorphous Al₂O₃"], "model": "The clean cell has 270 atoms and is 11.0 × 11.0 Å in the plane. It repeats 14 Å of amorphous InGaZnO₄ and 11 Å of amorphous Al₂O₃, with no vacuum. The periodic stack has 14 Å of amorphous InGaZnO₄ and 11 Å of amorphous Al₂O₃, with two abrupt interfaces and no hydrogen. Both glasses were melted and quenched together, with walls to keep their cations from mixing, on the learned potential NEP89, and then annealed on the learned potential PET-MAD, while a restraint kept the layers from polarising along the normal. This one was chosen from 8 that r²SCAN relaxed, by their energies, gaps, built-in fields and odd coordinations. r²SCAN aged it by keeping whichever of 630 local disturbances lowered it, and relaxed its atoms and its period at a fixed area. The disorder of so small a cell leaves a built-in field of about 0.4 V/nm in the amorphous InGaZnO₄, in r²SCAN. It is one model of many possible local structures.", "method": "XPS binding energies by ΔSCF in VASP 6.6.1, with plane waves to 420 eV and PAW potentials, in the screened hybrid HSE06, the meta-GGA r²SCAN and the GGA PBEsol, each self-consistent. A binding energy is the total energy with one core electron taken from one atom, less the ground state's, with the atoms held. The valence electrons relax about the hole. The hole is spherical and has no spin, and the other core electrons are frozen, so there are no multiplets, spin–orbit splittings, satellites or widths. The structures were relaxed beforehand in our DFT code's HSE06. The runs have the one k-point (¼, ¼, ¼). The electron leaves the cell, and the hole's periodic images are removed by this study's own solution of Komsa and Pasquarello's model, with the layers' calculated optical permittivities. That leaves a lone hole at its nearest interface, with the thick layer on each side going on for ever, and with any layer of under 8.5 Å between them as it is. No layer has free carriers. The defect has the lowest form that a search found near its site, from starts that were built by rule or proposed by learned potentials. It's named as it was built, and its bonds show what it became. Only a few of the added and near atoms have a hole. Most near ones were picked for a bond to an added atom or for the largest change of their potential in our DFT code, so they aren't typical. Each charge has the spin that a search for lower electronic states found in our DFT code, and keeps it with the hole. Of the charges that stayed at the defect, those given are up to three that HSE06 has lowest as the Fermi level crosses the upper half of the gap of amorphous InGaZnO₄, with the one at its top, and the neutral one of a bare O vacancy. None under −4 was tried, and those over +4 only for some impurities and added protons. The defect's own images are removed by that model too, with static permittivities, and its cell is lined up with the clean stack at the far atoms. The PAW files are Al_GW, Ga_d, In_d, O and Zn. VASP's warning from BRMIX comes once, as a charged cell's run starts from neutral atoms' densities, and is harmless there. Where mixing didn't settle, a run went on by direct minimisation, and any error from FEXCP is that first try's.", "known_errors": "Against measurements, this study's HSE06 values (r²SCAN's at metals) were off on average by 0.32 eV (28.4%) in 55 shifts of atoms at interfaces or defects (with the right sign in 50 of the 51 of 0.3 eV or more), 0.33 eV (12.1%) in 16 shifts between layers (with the right sign in 16 of the 16 of 0.3 eV or more) and 0.42 eV (42% of a typical shift of 1 eV) in 38 lines counted from another element's or from a metal's Fermi level. Our marks are 25% with nine right signs in ten for each of the first two groups, and 0.5 eV for the third. By those, the first misses. Without GeO₂'s values, whose miss led us to change Ge's PAW file, the first group was 0.29 eV (26.6%) off, and the first misses. 49 more measured values have no calculated one. A measured peak's assignment to a bonding is itself often inferred, and some were measured on another shell, as Ga's and Ge's 3d. Of the shifts in the first two groups, In's 2 were 0.20 eV (41%) off, too small; O's 12 were 0.50 eV (32.1%) off. As a test of the frozen core, HSE06's shifts between gas molecules were set against all-electron ΔSCF in PySCF: In 3d was, in one shift, within 0.01 eV (1%); Al 2p was, on average over 2 shifts, 0.15 eV (12%) off; O 1s was, on average over 15 shifts, 0.02 eV (1%) off. In r²SCAN, a cell of twice the area moved six shifts in three clean stacks by up to 0.04 eV (4% of a shift of 1 eV), and a 4 × 4 mesh of k-points by up to 0.01. A shift between two layers includes this model's interface dipole. Its error can only be judged from the band offsets, which have the functional's own error too. In our DFT code's HSE06 its barrier for holes from amorphous InGaZnO₄ into amorphous Al₂O₃, as a mean over its interfaces, is 1.21 eV (127%) under one laboratory's measurement, and has the opposite sign, so which side's band edge is the higher is probably wrong here. Over this study's defects the size checks average 0.02, 0.03 and 0.07 eV at charges 0, ±1 and ±2 (about 9, 3 and 6% of the initial-state changes), though far-reaching forms have none. At ±3 and ±4, where few have one, the correction for the defect's images averages 0.4 eV (25%). No higher charge has one, so those are the least sure. ", "notes": ["With the defect in charge +2, Al148 lies 1.7 Å from its own site in the clean stack; 20 bonds beyond the defect's own atoms have formed or broken, so the changes include a rearrangement of the stack.", "With the defect in charge 0, 5 bonds beyond the defect's own atoms have formed or broken, so the changes include a rearrangement of the stack."], "conventions": "A shift is positive where the binding energy is higher, and counts from a layer's mean line in the clean stack: In 3d and O 1s from that of the amorphous InGaZnO₄ and Al 2p and O 1s from that of the amorphous Al₂O₃. A mean line is that of the layer's regular inner atoms, with their mean initial state and the mean screening of up to three of them. A shift's initial-state part is that of the core's Kohn–Sham level in the ground state, and its final-state part is the rest, which comes from how the hole is screened. Where both layers have an element, each atom's shift counts from the layer in which it lies. No shift between the two layers is given, since this model's interface dipole is probably far from a real stack's. Each binding energy is calculated as a difference from the same line in a gas, and put on an absolute scale by the measured Al 2p at 79.33 eV in Al(C₅H₇O₂)₃ (as given in Schaaf, Lawrence Berkeley Laboratory preprint LBL-4176, 1975, on an old scale that is probably about 0.2 eV low) and O 1s at 539.9 eV in H₂O (as given in Huang, J. Chem. Theory Comput., 20, 7990, 2024). A shift uses no measured value. The valence edge of amorphous InGaZnO₄ is its bulk's, at the layer's middle in the clean stack, in each functional's own bands, and a crystal's includes spin–orbit coupling. Its distance from this cell's last filled level is our DFT code's, with r²SCAN's for PBEsol. A measurement from the Fermi level is higher by that level's height over the edge. An IAO charge is an atom's charge in our DFT code's intrinsic atomic orbitals, in HSE06, without the hole. Atoms keep their numbers in the clean stack. A depth counts from the plane that divides two layers, which an interface's own atoms can lie on either side of. Interface 1 is amorphous InGaZnO₄ under amorphous Al₂O₃. Interface 2 is amorphous InGaZnO₄ over amorphous Al₂O₃. Added atoms follow the last. A change is an atom's binding energy with the defect, less its own in the clean stack. Places in Å count from the defect's centre, with z across the layers. In the model of the images the defect is three Gaussian charges of either sign, at that centre and 4 Å above and below it, which add up to its own and are fitted to the far atoms' levels. A size check is what a cell of twice the area, relaxed again, would add to a line's initial-state part, going by the potential at that atom in our DFT code's HSE06. The values don't include it.", "mean_lines_of_the_clean_stack": [{"line": "In 3d", "layer": "amorphous InGaZnO₄", "inner_atoms": 13, "of_which_a_hole_counts_in_the_mean": 3, "shift_eV": "the zero", "In 3d binding energy from the valence edge of amorphous InGaZnO₄, less that of gaseous InCl₃ from the vacuum, eV": {"HSE06": -11.09, "r²SCAN": -10.32, "PBEsol": -10.08}, "standard_deviation_of_their_initial_state_shifts_in_PBEsol_eV": 0.17, "slope_of_the_layer's_initial_state_shifts_along_z_in_PBEsol_eV_per_nm": -0.08, "part of the line that is screening by the other layers, in the continuum model, eV": 0.02}, {"line": "O 1s", "layer": "amorphous InGaZnO₄", "inner_atoms": 45, "of_which_a_hole_counts_in_the_mean": 3, "shift_eV": "the zero", "O 1s binding energy from the valence edge of amorphous InGaZnO₄, eV": {"HSE06": 527.74, "r²SCAN": 528.57, "PBEsol": 528.93}, "standard_deviation_of_their_initial_state_shifts_in_PBEsol_eV": 0.34, "slope_of_the_layer's_initial_state_shifts_along_z_in_PBEsol_eV_per_nm": -0.08, "part of the line that is screening by the other layers, in the continuum model, eV": 0.02}, {"line": "Al 2p", "layer": "amorphous Al₂O₃", "inner_atoms": 25, "of_which_a_hole_counts_in_the_mean": 3, "shift_eV": "the zero", "Al 2p binding energy on a scale that puts the mean O 1s line of the amorphous Al₂O₃ at 531 eV, eV": {"HSE06": 74.56, "r²SCAN": 74.51, "PBEsol": 74.42}, "standard_deviation_of_their_initial_state_shifts_in_PBEsol_eV": 0.38, "slope_of_the_layer's_initial_state_shifts_along_z_in_PBEsol_eV_per_nm": 0.22, "part of the line that is screening by the other layers, in the continuum model, eV": -0.04}, {"line": "O 1s", "layer": "amorphous Al₂O₃", "inner_atoms": 40, "of_which_a_hole_counts_in_the_mean": 3, "shift_eV": "the zero", "standard_deviation_of_their_initial_state_shifts_in_PBEsol_eV": 0.42, "slope_of_the_layer's_initial_state_shifts_along_z_in_PBEsol_eV_per_nm": 0.22, "part of the line that is screening by the other layers, in the continuum model, eV": -0.05}], "the_same_atoms_in_the_clean_stack": [{"atom": "In28", "place": "1.0 Å into the amorphous InGaZnO₄ from interface 2", "bonds_angstrom": {"O114": 2.046, "O76": 2.145, "O77": 2.152, "O94": 2.194, "O214": 2.208}, "iao_charge": 1.26, "In 3d shift, eV": {"HSE06": 0.68, "r²SCAN": 0.67, "PBEsol": 0.64}, "parts_of_PBEsol's_shift_eV": {"initial_state": 0.55, "final_state": 0.09}}, {"atom": "Al148", "place": "0.6 Å into the amorphous Al₂O₃ from interface 2", "bonds_angstrom": {"O197": 1.815, "O209": 1.839, "O80": 1.905, "O94": 1.906, "O214": 1.933}, "iao_charge": 1.27, "Al 2p shift, eV": {"HSE06": 0.3, "r²SCAN": 0.25, "PBEsol": 0.23}, "parts_of_PBEsol's_shift_eV": {"initial_state": 0.42, "final_state": -0.19}}, {"atom": "O207", "place": "4.6 Å into the amorphous Al₂O₃ from interface 2", "bonds_angstrom": {"Al189": 1.775, "Al142": 1.867, "Al162": 1.875}, "bond_angles_degrees": [101, 113, 127], "iao_charge": -0.89, "O 1s shift, eV": {"HSE06": -0.68, "r²SCAN": -0.66, "PBEsol": -0.65}, "parts_of_PBEsol's_shift_eV": {"initial_state": -0.59, "final_state": -0.06}}, {"atom": "O222", "place": "2.6 Å into the amorphous Al₂O₃ from interface 2", "bonds_angstrom": {"Al177": 1.739, "Al162": 1.809, "Al165": 2.083}, "bond_angles_degrees": [90, 124, 137], "iao_charge": -0.91, "O 1s shift, eV": {"HSE06": -0.18, "r²SCAN": -0.17, "PBEsol": -0.17}, "parts_of_PBEsol's_shift_eV": {"initial_state": -0.03, "final_state": -0.14}}], "with_the_defect": [{"charge": "+2", "net_spin_moment_mu_B": 0, "place": "0.4 Å into the amorphous Al₂O₃ from interface 2", "new_bonds_angstrom": {"In21–O72": 2.33, "In26–O87": 2.32, "In28–O80": 2.43, "In37–O218": 2.3, "In39–O117": 2.18, "Zn46–O77": 2.04, "Zn46–O231": 2.13, "Zn49–O120": 2.24, "Zn55–O65": 2.14, "O69–Al148": 1.78, "Al148–O222": 1.83, "Al162–O239": 2.01, "Al177–O197": 1.82, "Al177–O207": 1.77, "Al187–O249": 1.87}, "broken_bonds_angstrom": {"In22–O65": 3.55, "In26–O69": 2.56, "In32–O80": 3.59, "In37–O100": 3.11, "In39–O72": 3.31, "Zn46–O92": 4.03, "Zn46–O136": 3.59, "Zn49–O63": 3.58, "O94–Al148": 3.8, "O97–Al187": 2.93, "Al148–O197": 2.55, "Al156–O210": 2.4, "Al159–O249": 2.44, "Al165–O222": 3.42, "Al177–O194": 2.99}, "atoms_with_a_hole": [{"atom": "In28", "which": "2.1 Å from the defect's centre", "place": "1.1 Å into the amorphous InGaZnO₄ from interface 2", "bonds_angstrom": {"O94": 2.003, "O114": 2.052, "O76": 2.121, "O77": 2.248, "O80": 2.43}, "iao_charge": 1.28, "In 3d shift, eV": {"HSE06": 0.98, "r²SCAN": 0.95, "PBEsol": 0.92}, "parts_of_PBEsol's_shift_eV": {"initial_state": 0.83, "final_state": 0.09}, "change_eV": {"HSE06": 0.3, "r²SCAN": 0.28, "PBEsol": 0.28}, "parts_of_PBEsol's_change_eV": {"initial_state": 0.28, "final_state": 0.0}}, {"atom": "Al148", "which": "2.2 Å from the defect's centre", "place": "1.2 Å into the amorphous Al₂O₃ from interface 2", "bonds_angstrom": {"O69": 1.78, "O80": 1.798, "O209": 1.823, "O222": 1.828}, "iao_charge": 1.28, "Al 2p shift, eV": {"HSE06": 1.11, "r²SCAN": 1.04, "PBEsol": 0.96}, "parts_of_PBEsol's_shift_eV": {"initial_state": 1.19, "final_state": -0.23}, "change_eV": {"HSE06": 0.81, "r²SCAN": 0.79, "PBEsol": 0.73}, "parts_of_PBEsol's_change_eV": {"initial_state": 0.76, "final_state": -0.03}}, {"atom": "O207", "which": "4.1 Å from the defect's centre", "place": "4.5 Å into the amorphous Al₂O₃ from interface 2", "bonds_angstrom": {"Al177": 1.774, "Al189": 1.786, "Al142": 2.052, "Al162": 2.11}, "iao_charge": -0.88, "O 1s shift, eV": {"HSE06": 1.08, "r²SCAN": 1.08, "PBEsol": 1.01}, "parts_of_PBEsol's_shift_eV": {"initial_state": 1.06, "final_state": -0.05}, "change_eV": {"HSE06": 1.76, "r²SCAN": 1.74, "PBEsol": 1.67}, "parts_of_PBEsol's_change_eV": {"initial_state": 1.66, "final_state": 0.01}}, {"atom": "O222", "which": "2.2 Å from the defect's centre", "place": "2.3 Å into the amorphous Al₂O₃ from interface 2", "bonds_angstrom": {"Al177": 1.733, "Al148": 1.828, "Al162": 1.932}, "bond_angles_degrees": [97, 104, 115], "iao_charge": -0.89, "O 1s shift, eV": {"HSE06": 1.0, "r²SCAN": 0.96, "PBEsol": 0.89}, "parts_of_PBEsol's_shift_eV": {"initial_state": 0.98, "final_state": -0.09}, "change_eV": {"HSE06": 1.18, "r²SCAN": 1.13, "PBEsol": 1.07}, "parts_of_PBEsol's_change_eV": {"initial_state": 1.01, "final_state": 0.06}}], "near_atoms_angstrom": {"O80": [1.13, -0.04, 0.67], "In28": [-0.69, 1.32, 1.53], "Al148": [1.91, -0.84, -0.74], "O222": [0.49, -1.2, -1.84], "Al177": [0.03, 0.36, -2.46], "In26": [0.72, -1.6, 1.91], "O94": [0.63, 2.48, 0.57], "O197": [1.53, 1.31, -2.07], "Zn49": [2.37, 1.68, 0.57], "O93": [-1.15, -2.32, 1.45], "O194": [-2.66, -0.33, -1.34], "O267": [-1.04, 1.67, -2.29], "O76": [-0.62, -0.19, 3.02], "O114": [-2.6, 1.6, 0.85], "O69": [1.99, -2.5, -0.12], "O209": [3.52, -0.02, -0.5], "Al181": [-3.55, 0.5, -0.1], "O207": [0.69, 0.04, -4.07]}, "PBEsol's initial-state changes of the near atoms' lines, with no hole, eV": {"O80 1s": 0.82, "In28 3d": 0.28, "Al148 2p": 0.76, "O222 1s": 1.01, "Al177 2p": 0.73, "In26 3d": 0.75, "O94 1s": -0.33, "O197 1s": 0.93, "Zn49 2p": 0.13, "O93 1s": 0.31, "O194 1s": -0.73, "O267 1s": 0.48, "O76 1s": 0.39, "O114 1s": 0.34, "O69 1s": 1.08, "O209 1s": 1.51, "Al181 2p": 0.05}}, {"charge": "0", "net_spin_moment_mu_B": 0, "place": "0.4 Å into the amorphous Al₂O₃ from interface 2", "new_bonds_angstrom": {"In28–Al177": 2.87, "O82–Al176": 2.13, "Al187–O249": 1.91}, "broken_bonds_angstrom": {"In28–O94": 2.55, "O82–Al149": 2.64, "O97–Al187": 2.66, "Al165–O222": 2.98}, "atoms_with_a_hole": [{"atom": "In28", "which": "2.0 Å from the defect's centre", "place": "0.9 Å into the amorphous InGaZnO₄ from interface 2", "bonds_angstrom": {"O114": 2.106, "O76": 2.27, "O77": 2.305, "Al177": 2.868}, "iao_charge": 0.78, "In 3d shift, eV": {"HSE06": -0.22, "r²SCAN": -0.18, "PBEsol": -0.14}, "parts_of_PBEsol's_shift_eV": {"initial_state": 0.21, "final_state": -0.35}, "change_eV": {"HSE06": -0.9, "r²SCAN": -0.85, "PBEsol": -0.78}, "parts_of_PBEsol's_change_eV": {"initial_state": -0.33, "final_state": -0.45}, "size_check_eV": -0.08}, {"atom": "Al148", "which": "2.3 Å from the defect's centre", "place": "0.7 Å into the amorphous Al₂O₃ from interface 2", "bonds_angstrom": {"O209": 1.754, "O197": 1.765, "O94": 1.795, "O80": 1.842}, "iao_charge": 1.28, "Al 2p shift, eV": {"HSE06": 0.07, "r²SCAN": 0.02, "PBEsol": 0.05}, "parts_of_PBEsol's_shift_eV": {"initial_state": 0.3, "final_state": -0.25}, "change_eV": {"HSE06": -0.23, "r²SCAN": -0.23, "PBEsol": -0.18}, "parts_of_PBEsol's_change_eV": {"initial_state": -0.13, "final_state": -0.05}, "size_check_eV": 0.06}, {"atom": "O207", "which": "4.3 Å from the defect's centre", "place": "4.6 Å into the amorphous Al₂O₃ from interface 2", "bonds_angstrom": {"Al189": 1.767, "Al142": 1.846, "Al162": 1.869}, "bond_angles_degrees": [98, 118, 126], "iao_charge": -0.9, "O 1s shift, eV": {"HSE06": -0.78, "r²SCAN": -0.75, "PBEsol": -0.72}, "parts_of_PBEsol's_shift_eV": {"initial_state": -0.69, "final_state": -0.03}, "change_eV": {"HSE06": -0.1, "r²SCAN": -0.09, "PBEsol": -0.06}, "parts_of_PBEsol's_change_eV": {"initial_state": -0.1, "final_state": 0.04}, "size_check_eV": -0.02}, {"atom": "O222", "which": "2.2 Å from the defect's centre", "place": "2.2 Å into the amorphous Al₂O₃ from interface 2", "bonds_angstrom": {"Al177": 1.7, "Al162": 1.769}, "bond_angles_degrees": [133], "iao_charge": -0.92, "O 1s shift, eV": {"HSE06": -1.01, "r²SCAN": -0.98, "PBEsol": -0.91}, "parts_of_PBEsol's_shift_eV": {"initial_state": -0.43, "final_state": -0.48}, "change_eV": {"HSE06": -0.83, "r²SCAN": -0.8, "PBEsol": -0.73}, "parts_of_PBEsol's_change_eV": {"initial_state": -0.4, "final_state": -0.33}, "size_check_eV": -0.13}], "near_atoms_angstrom": {"Al177": [-0.97, -0.09, -1.27], "In28": [-0.95, 1.18, 1.3], "O222": [-0.01, -1.41, -1.74], "Al148": [2.07, 0.9, -0.29], "In26": [0.75, -1.55, 1.66], "O80": [2.09, 0.05, 1.34], "O94": [1.18, 2.28, 0.45], "O197": [1.54, 1.15, -1.95], "O267": [-1.19, 1.41, -2.22], "O194": [-2.68, -0.53, -1.07], "O93": [-1.21, -2.33, 1.39], "O76": [-0.65, -0.26, 3.02], "O69": [1.8, -2.55, 0.08], "O114": [-2.85, 1.83, 0.66], "Al152": [0.37, 2.55, -2.32], "Zn49": [2.11, 2.02, 2.18], "Al181": [-3.73, 0.54, -0.07], "O207": [0.86, -0.2, -4.19]}, "PBEsol's initial-state changes of the near atoms' lines, with no hole, eV": {"Al177 2p": 0.24, "In28 3d": -0.33, "O222 1s": -0.4, "Al148 2p": -0.13, "In26 3d": 0.1, "O80 1s": 0.31, "O94 1s": -0.49, "O197 1s": 0.21, "O267 1s": 0.11, "O194 1s": 0.17, "O93 1s": -0.06, "O76 1s": -0.33, "O69 1s": -0.18, "O114 1s": -0.54, "Al152 2p": -0.08, "Zn49 2p": 0.0, "Al181 2p": -0.09}}], "agreement_of_the_functionals_on_the_changes": {"margin": 0.1, "all methods": {"on_each_atom's_sign": {"agree": 7, "disagree": 0, "too_close_to_tell": 1}, "on_each_pair's_order": {"agree": 27, "disagree": 0, "too_close_to_tell": 1}}, "r²SCAN against HSE06": {"on_each_atom's_sign": {"agree": 7, "disagree": 0, "too_close_to_tell": 1}, "on_each_pair's_order": {"agree": 27, "disagree": 0, "too_close_to_tell": 1}, "mean_difference": -0.0025, "mean_absolute_difference_as_percent_of_the_mean_size": 3.3, "mean_absolute_difference_in_changes_between_atoms_as_percent_of_their_mean_size": 3.3}, "PBEsol against HSE06": {"on_each_atom's_sign": {"agree": 7, "disagree": 0, "too_close_to_tell": 1}, "on_each_pair's_order": {"agree": 27, "disagree": 0, "too_close_to_tell": 1}, "mean_difference": 0.00125, "mean_absolute_difference_as_percent_of_the_mean_size": 10.0, "mean_absolute_difference_in_changes_between_atoms_as_percent_of_their_mean_size": 9.4}}, "median minutes for one hole on 32 CPUs, with each functional starting from the last one's orbitals": {"PBEsol": 7.1, "r²SCAN": 5.7, "HSE06": 59.8}, "run_times": ["single points of the ground state in VASP, in PBEsol, then r²SCAN, then HSE06, 3 runs (269 to 270 atoms): 4,882 to 6,476 s each on 32 vCPUs (AMD EPYC).", "single points with a core hole in VASP, in PBEsol, then r²SCAN, then HSE06, 24 runs (269 to 270 atoms): 2,982 to 8,145 s each on 32 vCPUs (AMD EPYC, Intel Xeon)."]}